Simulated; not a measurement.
{"formula": "Ba5SnTe6", "space_group": "C2/m", "property": "point defect", "of": {"defect": "Sn vacancy"}, "method": {"name": "HSE06 supercell at one k-point, with the atoms held where r²SCAN+rVV10 left them after a search in PBEsol, and corrected for its size", "program": "VASP 6.6.1, with our DFT code for the band gap and the permittivities, and pydefect 0.10.1 for the correction"}, "notes": ["Charges from +4 to −2 were calculated, in a supercell of 48 atoms whose images lie 12.9 Å apart. There, at one mean-value k-point, away from Γ, VASP relaxed 33 defect structures with PBEsol, and then, with r²SCAN+rVV10, the best at each charge that the defect held. A relaxation stops, often at its first step in the second functional, once it is predicted to gain under 4 meV more in the first or 8 meV in the second, and that gain is counted. One that runs out of steps may have up to 50 meV left. The size correction (after Kumagai and Oba) uses a static permittivity of 24 to 33 by axis.", "The remaining notes are on the crystal's structure and ground state.", "The gap in r²SCAN+rVV10 is typically 20 to 30% too narrow, by our tests.", "With spin–orbit coupling a gap in r²SCAN+rVV10 is usually too narrow, so it needn't be nearer the real one than the gap without."], "caution": "Some of these results are doubtful; see the notes after them.", "structure": {"cell": {"a": 8.472, "b": 14.67, "c": 8.472, "beta": 109.51}, "sites": [["Ba", "2a", 0, 0, 0], ["Ba", "4g", 0, 0.3315, 0], ["Ba", "4h", 0, 0.1661, 0.5], ["Sn", "2d", 0, 0.5, 0.5], ["Te", "4i", 0.2618, 0, 0.7429], ["Te", "8j", 0.2403, 0.34, 0.7414]], "relaxed_in": "r²SCAN+rVV10", "starting_structure": "a calculated one from the Alexandria database"}, "values": {"host_band_gap_eV": 2.3, "stable_charges": null, "transition_levels": [{"charges": "+4/+2", "above_valence_band_eV": null, "below_conduction_band_eV": null}, {"charges": "+2/-2", "above_valence_band_eV": null, "below_conduction_band_eV": null}]}, "ground_state": {"method": "r²SCAN+rVV10", "program": "our DFT code", "energy_above_hull_meV_per_atom": 37, "magnetic_order": "none"}, "notes_on_the_results": {"notes": ["VASP then ran HSE06 on six of the defect's structures and on the perfect cell, with the atoms held. Those are the states that were stable in r²SCAN or might become so, and the hybrid hasn't tested any other charge. The valence-band top is the perfect cell's highest level, moved by r²SCAN's step from its k-point to the true top, and the gap of 2.3 eV is HSE06's by our DFT code. These values leave out spin–orbit coupling, which narrows the ground state's gap by 0.13 eV.", "As the Fermi level rises through the gap, the defect's charge seems to go from +4 to +2, then −2. (+4/+2) isn't settled, and came out 0.19 eV above the valence-band top and 2.11 eV below the conduction-band bottom. It takes more than one electron at once, but there the charge +3 lies 0.03 eV higher, so near that a negative U isn't shown. (+2/−2) isn't settled: at a charge of 0, a further hole may well be held like the one before it, but this method can't show by how much. The charge of +2 may not be stable at all, since the state at a charge of 0 may lie lower.", "Counting from the valence-band top, the study from r²SCAN+rVV10's energies, in the same gap, has (+4/+3) at 0.11 eV; (+3/+2) at 0.15 eV; (+2/−2) unsettled at 0.45 eV. Not all of that study's levels are settled.", "At a charge of −2, its 6 nearest Te (at first 3.33 Å away) move about 0.25 Å outwards. At a charge of +2, one Te atom nearby moves 2.9 Å, into the empty site, and then has 4 Te at 3.09 to 3.15 Å. At a charge of +4, one Te atom nearby moves 3.8 Å, into the empty site, and then has 5 Te at 2.80 to 3.09 Å.", "At a charge of 0 or above, the vacancy's holes can bond the anions around it in many ways. So further starting structures brought those anions together, or moved one towards the empty site. The most promising new structures, if any, were also relaxed in r²SCAN+rVV10, and count where it finds them clearly lower. A still lower one isn't ruled out. That near the valence-band top, and at so high a charge, (+4/+2) may not lie in the gap at all, given the error of the correction for the cell's size.", "These further numbers aren't settled. By HSE06's own states, at +4, +3, +2, +1, −1 and −2, (+2/−2) lies 0.49 eV above the valence-band top.", "At a charge of +2 and +4 it has in effect become Te on Sn's site beside a vacancy of Te. No barrier to that change was calculated, so a plain vacancy may persist, with other levels. Only the nearest neighbours are listed, so longer bonds may be left out.", "The study in r²SCAN has these doubts, which the hybrid hasn't tested. With the Fermi level at the valence-band top, Ba on Sn's site and a distant vacancy of Ba together cost 1.7 eV less, so there this vacancy may turn into such a pair. With the Fermi level at the valence-band top, Te on Sn's site and a distant vacancy of Te together cost 0.7 eV less, so there this vacancy may turn into such a pair."], "on_the_method": {"known_error": "This sort of defect wasn't checked systematically, but donors' levels deeper than 0.1 eV were 0.3 eV from measured ones on average, and anion vacancies' 0.5 eV."}}, "run_times": {"this_property": ["Our DFT code, r²SCAN single point, 2 runs (12 atoms): 12 s (3×3×3 k-mesh) and 26 s (84 k-points) on 4 vCPUs (AMD EPYC).", "Our DFT code, r²SCAN single point with band energies, 2 runs (12 atoms, 3×3×3 k-mesh): 12 s (bands at 37 k-points) and 16 s (bands at 52 k-points) on 16 vCPUs (AMD EPYC).", "Our DFT code, r²SCAN single point with band energies (12 atoms, 3×3×3 k-mesh, bands at 10 k-points): 16 s on 4 vCPUs (AMD EPYC).", "Our DFT code, HSE06 single point with band energies, 2 runs (12 atoms, 3×3×3 k-mesh): 2.9 min (bands at 1 k-point) and 3.9 min (bands at 4 k-points) on 16 vCPUs (AMD EPYC).", "Our DFT code, r²SCAN single point with band energies (12 atoms, 36 k-points, bands at 4 k-points): 23 s on 4 vCPUs (AMD EPYC).", "Our DFT code, r²SCAN DFPT Γ-point phonons, permittivity and Born charges with their ground state (12 atoms, 32 k-points, further k-points of its own for the field's response): 67 s on 16 vCPUs (AMD EPYC).", "Our DFT code, r²SCAN DFPT Γ-point phonons with their ground state (12 atoms, 5×5×5 k-mesh): 1.8 min on 16 vCPUs (AMD EPYC).", "pydefect, finite-size charge corrections, 40 runs: 2 to 3 s each on 4 vCPUs, summing to 87 s.", "Its runs, timed or not, include those on the perfect crystal, and the semilocal search for the defect's structures."]}}